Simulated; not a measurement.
{"material": "amorphous Al₂O₃", "defect": "interstitial Mg", "method": "These results are calculated by density functional theory, in the hybrid HSE06 unless a key names another functional. The film is modelled by 6 periodic cells, with no surface, which were chosen from 8 for a low energy and a wide gap. First the learned potential PET-MAD-S 1.6 quenched them from the melt at about 60 K/ps, with springs to keep hot anions from pairing. r²SCAN then aged each by keeping whichever of over 100 local disturbances lowered it, and r²SCAN+rVV10 relaxed it to zero stress. Plain r²SCAN then relaxed its atoms once more. Each site is a random hollow of a cell. The film only relaxes about the defect, and isn't melted or annealed with it, so an impurity that was there during growth may be bonded otherwise. The search can move the defect by a bond or more, and to another place at each charge. Our plane-wave PAW DFT code relaxed each charge at fixed volume and spin, first in r²SCAN (500 eV) from distorted starts and from the neighbouring charges' structures, and then in HSE06 (450 eV) from the best of those, at the k-point (¼, ¼, ¼), with Γ too for the band edges. Spin–orbit coupling and zero-point motion are left out. Charged cells have Kumagai and Oba's correction, and vertical levels that of Gake et al., both in our own code, with the film's dielectric constants from perturbation theory in r²SCAN, at Γ in one to three of its cells.", "known_error": "In our tests, mostly on vacancies, H and main-group guests in oxides and nitrides, a site's thermodynamic level in HSE06 moved by 0.05 eV in VASP at the same structures (root mean square), by 0.2 in a cell four times as large, and by 0.2 with 60% more starts, which moved a mean of six sites by 0.1. Most hardly moved, and a few by 1 eV or more. Those starts moved HSE06's vertical levels by 0.4 eV, and formation energies in both HSE06 and r²SCAN by 0.2, apart from two sites in Si₃N₄. Where we compared them, HSE06's gaps of such cells lay from about 1.5 eV under measured ones (SiO₂ and AlN) to about 1 over (Nb₂O₅), so whether a level near an edge is in a real film's gap isn't settled.", "check_against_measurements": "In HSE06, eleven vertical levels in amorphous oxides were 0.9 eV from measured absorption, photoemission and detrapping energies (root mean square), which misses our bar of 0.6, though an absorption also has the attraction that these leave out. The error in a change was 1.2 eV, against 2.1 for predicting none. HSE06's thermodynamic levels in two silicate glasses failed against redox potentials in melts: under 80% of pairs were in order, and changes were worse than predicting none. A melt compensates each charge and these cells don't, and the errors follow the defect's charge, by about 1 eV for each unit.", "definitions": "A level is the Fermi level at which two relaxed charges are equal in energy, whatever barrier lies between them. A vertical level keeps the atoms of its first charge, and has no attraction between electron and hole. Each method's edges are its own highest filled and lowest empty levels of the same cell with nothing added. They can be tail states, and they and the film's own traps can lie on the miscoordinated atoms that a fast quench leaves. U is the level at which a charge gains an electron less that at which it loses one. It is given only at sites where every carrier is on or beside the defect, and the spin on the Mg changes in both steps with no bond between anions made or broken, so its mean needn't be the difference of the mean levels. A carrier counts as spread if under about half of it lies in a sphere of 15 atoms' volume. So small a cell can't hold a shallow, hydrogen-like state. A state with no unpaired electron is spin-restricted. Each method has its own state of each charge, which is the lowest that it found, except that one with a spread carrier has to be 0.7 eV lower to count, and one with a carrier trapped elsewhere 0.5 eV. Charges that weren't tried can be lower, as the film itself can trap further carriers. A bond is any contact within 0.45 Å of the covalent radii's sum that no third atom bridges at over 80°. Formation energies have the Fermi level at the method's own valence edge, and exchange atoms with hcp Mg. They leave out what the glass itself gained, where undoing the defect shows a gain. If the Mg held all the change, its formal valence would be the charge. An atom's spin or share is that in its Voronoi cell.", "charges_tried": ["+2", "+1", "0"], "site": "5 of 6", "place_angstrom": [7.25, 9.69, 0.53], "the_host_cells_atoms_by_number_of_bonds_in_r2scan": {"Al": {"4": 24, "5": 18, "6": 2}, "O": {"2": 4, "3": 58, "4": 4}}, "structure_before_relaxing_made_from_the_r2scan_host": {"lattice_angstrom": [[10.76, 0.053, -0.124], [0.053, 10.451, 0.085], [-0.123, 0.085, 10.452]], "positions_angstrom": {"Al1": [5.57, 2.21, 2.63], "Al2": [6.56, 7.58, 10.44], "Al3": [8.26, 2.24, 7.97], "Al4": [1.29, 0.27, 4.81], "Al5": [3.82, 8.8, 1.04], "Al6": [1.55, 2.89, 6.32], "Al7": [9.18, 9.46, 0.87], "Al8": [4.74, 8.93, 8.48], "Al9": [1.46, 7.59, 5.53], "Al10": [5.71, 5.03, 8.74], "Al11": [4.79, 2.95, 6.31], "Al12": [0.52, 2.79, 3.82], "Al13": [7.01, 4.79, 1.19], "Al14": [9.42, 7.19, 7.05], "Al15": [5.37, 8.27, 4.06], "Al16": [2.75, 3.85, 2.06], "Al17": [10.48, 10.25, 8.64], "Al18": [10.44, 5.08, 5.86], "Al19": [2.83, 6.94, 2.74], "Al20": [4.54, 10.47, 5.92], "Al21": [7.46, 10.22, 8.78], "Al22": [10.41, 4.63, 1.31], "Al23": [8.62, 9.51, 6.16], "Al24": [3.4, 6.16, 10.21], "Al25": [3.14, 4.82, 4.74], "Al26": [3.12, 3.59, 9.37], "Al27": [5.78, 2.25, 10.0], "Al28": [2.93, 1.21, 8.31], "Al29": [8.92, 5.18, 9.27], "Al30": [6.13, 7.31, 6.44], "Al31": [8.54, 0.95, 3.16], "Al32": [6.01, 5.14, 3.85], "Al33": [3.06, 6.56, 7.48], "Al34": [6.32, 10.14, 1.97], "Al35": [1.05, 0.19, 1.58], "Al36": [1.97, 8.87, 8.66], "Al37": [7.49, 4.44, 6.65], "Al38": [0.41, 7.01, 9.93], "Al39": [7.26, 1.35, 5.45], "Al40": [3.32, 0.72, 3.01], "Al41": [8.61, 3.69, 3.66], "Al42": [7.81, 7.52, 2.64], "Al43": [0.09, 2.44, 9.64], "Al44": [0.0, 8.19, 3.4], "O45": [5.49, 1.46, 5.67], "O46": [1.37, 1.04, 3.14], "O47": [6.76, 8.82, 3.2], "O48": [6.01, 1.39, 1.1], "O49": [0.59, 1.65, 5.54], "O50": [2.71, 6.13, 5.79], "O51": [1.42, 7.17, 3.69], "O52": [3.29, 5.27, 3.04], "O53": [8.05, 2.66, 6.27], "O54": [7.42, 4.56, 4.71], "O55": [8.45, 0.11, 4.7], "O56": [7.04, 1.45, 9.08], "O57": [8.14, 3.91, 8.41], "O58": [0.55, 8.76, 9.71], "O59": [2.18, 8.19, 7.05], "O60": [5.66, 6.67, 4.78], "O61": [8.12, 8.06, 0.96], "O62": [2.06, 6.72, 9.09], "O63": [5.58, 8.93, 0.88], "O64": [3.78, 5.03, 8.49], "O65": [10.69, 9.37, 1.88], "O66": [9.83, 6.63, 8.74], "O67": [9.94, 9.14, 7.24], "O68": [5.09, 0.41, 3.1], "O69": [5.96, 3.98, 10.24], "O70": [1.73, 2.61, 9.02], "O71": [7.2, 2.04, 3.66], "O72": [0.63, 9.15, 4.82], "O73": [3.06, 0.19, 4.79], "O74": [4.6, 7.49, 7.51], "O75": [3.69, 2.42, 2.53], "O76": [8.96, 9.92, 9.63], "O77": [0.31, 1.04, 0.32], "O78": [3.44, 9.02, 9.66], "O79": [9.87, 1.58, 8.32], "O80": [6.56, 5.89, 7.41], "O81": [1.49, 0.12, 8.21], "O82": [6.68, 6.2, 2.35], "O83": [2.82, 10.17, 1.64], "O84": [3.09, 4.43, 0.42], "O85": [3.17, 2.38, 6.88], "O86": [5.46, 9.03, 5.64], "O87": [3.96, 8.22, 3.06], "O88": [7.87, 7.94, 6.38], "O89": [8.11, 0.08, 1.75], "O90": [8.69, 4.37, 1.95], "O91": [10.12, 4.03, 10.1], "O92": [0.2, 6.18, 1.0], "O93": [7.58, 5.92, 10.23], "O94": [5.14, 6.53, 10.01], "O95": [4.21, 10.43, 7.67], "O96": [2.98, 7.2, 1.03], "O97": [8.94, 5.47, 6.64], "O98": [10.19, 4.22, 4.36], "O99": [4.72, 4.14, 5.0], "O100": [0.75, 4.2, 7.04], "O101": [7.59, 0.22, 7.0], "O102": [0.03, 6.78, 6.06], "O103": [9.26, 7.51, 3.5], "O104": [5.93, 3.94, 2.46], "O105": [5.82, 3.59, 7.51], "O106": [4.11, 2.1, 9.4], "O107": [0.99, 3.67, 2.22], "O108": [6.44, 8.82, 8.99], "O109": [2.01, 3.51, 4.68], "O110": [9.7, 2.19, 3.15], "Mg111": [7.25, 9.69, 0.53]}}, "gap_in_hse06_ev": 5.31, "gap_in_r2scan_ev": 4.22, "levels": [{"charges": "+2/+1", "above_valence_edge_in_hse06_ev": 4.35, "below_conduction_edge_in_hse06_ev": 0.96, "above_valence_edge_in_r2scan_ev": 3.49}, {"charges": "+1/0", "above_valence_edge_in_hse06_ev": 4.4, "below_conduction_edge_in_hse06_ev": 0.92, "above_valence_edge_in_r2scan_ev": 3.26}], "vertical_levels": [{"from_charge": "+1", "to_charge": "+2", "above_valence_edge_in_hse06_ev": 2.82, "below_conduction_edge_in_hse06_ev": 2.49}, {"from_charge": "0", "to_charge": "+1", "above_valence_edge_in_hse06_ev": 2.6, "below_conduction_edge_in_hse06_ev": 2.72}], "u_by_charge_in_hse06_ev": {"+1": 0.04}, "states_in_hse06": [{"charge": "+2", "unpaired_electrons": 0, "lowest_of_the_charges_tried_at_fermi_levels": "below 4.35 eV", "formation_energy_in_r2scan_ev": -4.65, "correction_included_in_hse06_ev": 1.28, "bonds_of_the_added_Mg": "O at 2.07, O at 2.12, O at 2.21, O at 2.22, O at 2.30 Å", "unpaired_electrons_tried_in_either_method": [0], "starts": {"HSE06": 1, "r²SCAN": 8}, "largest_force_ev_per_angstrom": 0.038, "relaxed_positions_of_atoms_that_moved_over_0.15_angstrom": {"Al11": [4.76, 2.91, 6.46], "Al23": [8.46, 9.47, 6.27], "Al27": [5.77, 2.34, 9.81], "Al31": [8.53, 0.8, 3.28], "Al37": [7.59, 4.48, 6.53], "O48": [6.11, 1.49, 1.01], "O55": [8.36, 0.07, 4.81], "O56": [7.26, 1.52, 9.27], "O77": [0.08, 1.22, 0.49], "O80": [6.4, 5.66, 7.26], "O89": [8.22, 0.2, 1.67], "O90": [8.64, 4.11, 1.85], "O91": [9.95, 3.85, 10.18], "O98": [10.11, 4.1, 4.31], "O99": [4.74, 4.15, 5.19], "O100": [0.63, 4.1, 7.02], "O105": [5.63, 3.26, 7.93], "O106": [4.03, 2.02, 9.54], "O110": [9.69, 2.04, 2.98], "Mg111": [9.1, 12.57, 1.05]}}, {"charge": "+1", "unpaired_electrons": 1, "carriers": "on or beside the defect", "lowest_of_the_charges_tried_at_fermi_levels": "above 4.35 eV and below 4.40 eV", "formation_energy_in_r2scan_ev": -1.16, "correction_included_in_hse06_ev": 0.42, "bonds_of_the_added_Mg": "O at 2.07, O at 2.11, O at 2.24, O at 2.26 Å", "atoms_with_most_spin": [{"atom": "Mg111", "spin": 0.37}, {"atom": "Al13", "spin": 0.1, "from_the_added_atom_angstrom": 3.2, "bonds": "O at 1.86, O at 1.86, O at 1.87, O at 1.93, O at 2.05 Å"}], "other_minima": [{"uncorrected_energy_over_this_in_hse06_ev": -0.2, "unpaired_electrons": 1, "carriers": "some trapped elsewhere in the film"}], "unpaired_electrons_tried_in_either_method": [1], "starts": {"HSE06": 3, "r²SCAN": 12}, "largest_force_ev_per_angstrom": 0.015, "relaxed_positions_of_atoms_that_moved_over_0.15_angstrom": {"Al22": [10.5, 4.8, 1.38], "O69": [5.81, 4.04, 10.22], "O77": [0.16, 1.33, 0.51], "O98": [10.13, 4.07, 4.43], "O100": [0.65, 4.03, 7.13], "O110": [9.71, 2.1, 2.97], "Mg111": [9.22, 12.85, 1.08]}}, {"charge": "0", "unpaired_electrons": 0, "carriers": "on or beside the defect", "lowest_of_the_charges_tried_at_fermi_levels": "above 4.40 eV", "formation_energy_in_r2scan_ev": 2.1, "bonds_of_the_added_Mg": "O at 2.15, O at 2.18, O at 2.23, O at 2.35, Al at 2.86 Å", "other_minima": [{"uncorrected_energy_over_this_in_hse06_ev": -0.44, "unpaired_electrons": 0, "carriers": "some trapped elsewhere in the film"}], "unpaired_electrons_tried_in_either_method": [0, 2], "starts": {"HSE06": 3, "r²SCAN": 31}, "largest_force_ev_per_angstrom": 0.041, "relaxed_positions_of_atoms_that_moved_over_0.15_angstrom": {"Al10": [5.64, 5.16, 8.68], "Al13": [6.82, 4.57, 1.07], "Al16": [2.9, 3.85, 2.11], "Al18": [10.52, 5.02, 6.07], "Al22": [10.76, 4.87, 1.36], "Al26": [3.47, 3.56, 9.52], "Al27": [5.94, 2.29, 10.08], "Al29": [8.85, 5.19, 9.4], "Al41": [8.85, 4.03, 3.7], "Al43": [0.26, 2.55, 9.6], "O68": [5.02, 0.27, 3.1], "O69": [5.48, 4.03, 10.13], "O70": [1.97, 2.59, 9.26], "O71": [7.01, 1.84, 3.72], "O77": [0.12, 1.38, 0.55], "O82": [6.73, 6.05, 2.29], "O90": [9.21, 4.71, 2.12], "O92": [0.42, 6.38, 0.96], "O93": [7.38, 5.87, 10.15], "O94": [5.05, 6.64, 9.92], "O98": [10.36, 4.18, 4.55], "O100": [0.71, 4.0, 7.25], "O102": [0.08, 6.72, 6.2], "O104": [5.74, 3.88, 2.46], "O106": [4.3, 1.97, 9.37], "O107": [1.13, 3.72, 2.31], "O110": [9.59, 2.33, 3.07], "Mg111": [9.09, 13.22, 1.12]}}]}